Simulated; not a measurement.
{"formula": "Ru2SbAs3", "space_group": "Pm", "property": "dielectric response", "method": {"name": "r²SCAN perturbation theory, at 0 K", "program": "dft"}, "notes": ["In our tests on crystals that have gaps under 1.5 eV and no Pb or Bi, the electronic permittivity was up to 40% off.", "The indices and the reflectance, at normal incidence, hold well below the gap and above the vibrations, and the polarisability is by Clausius and Mossotti's relation. A single permittivity is a mean over directions, and the single index and the reflectance follow from the mean electronic permittivity. The principal indices are listed lowest first, and the birefringence is their spread.", "Tensors have x along a and y in the plane of a and b, and a Born tensor is that of the atom at its site's listed position, with a row for each direction of the field. An element's sites are numbered in the structure's order.", "The listed frequencies are harmonic, at Γ and transverse, with each degenerate set given once. Stability away from Γ wasn't calculated.", "The static permittivity is for a cell that keeps its shape, so it leaves out any part from a piezoelectric strain.", "The values leave out spin–orbit coupling."], "caution": "Some of these results are doubtful; see the notes after them.", "values": {"static_permittivity": 34.0, "electronic_permittivity": 20.9, "ionic_permittivity": 13.1, "refractive_index": 4.57, "principal_refractive_indices": [4.164, 4.531, 4.979], "birefringence": 0.815, "reflectance_below_the_gap": 0.411, "electronic_polarisability_Å3_per_formula_unit": 22.5, "static_permittivity_tensor": [[31.2, 0, 0.6], [0, 36.8, 0], [0.6, 0, 34.0]], "electronic_permittivity_tensor": [[20.6, 0, -0.4], [0, 17.3, 0], [-0.4, 0, 24.8]], "born_charges_e": [{"site": "Ru1", "mean": -6.18, "tensor": [[-6.1, 0, -0.45], [0, -7.02, 0], [-1.1, 0, -5.43]]}, {"site": "Ru2", "mean": -6.08, "tensor": [[-6.23, 0, 0.48], [0, -6.75, 0], [1.06, 0, -5.28]]}, {"site": "Sb", "mean": 3.2, "tensor": [[3.19, 0, -0.18], [0, 3.63, 0], [0.02, 0, 2.79]]}, {"site": "As1", "mean": 2.92, "tensor": [[2.89, 0, -0.06], [0, 3.22, 0], [0.5, 0, 2.66]]}, {"site": "As2", "mean": 2.99, "tensor": [[3.15, 0, 0.17], [0, 3.4, 0], [-0.15, 0, 2.42]]}, {"site": "As3", "mean": 3.15, "tensor": [[3.09, 0, 0.03], [0, 3.51, 0], [-0.33, 0, 2.84]]}], "infrared_active_frequencies_cm-1": [111, 138, 141, 147, 161, 168, 186, 208, 218, 225, 226, 236, 260, 270, 296], "permittivity_that_each_adds": [0.1, 1.04, 0.34, 0.45, 0.77, 2.16, 0.76, 3.43, 0.19, 0.06, 0.37, 1.9, 0.37, 0.4, 0.79], "other_optical_frequencies_cm-1": [], "highest_polar_longitudinal_frequency_cm-1": 318}, "structure": {"cell": {"a": 5.574, "b": 3.062, "c": 6.343, "beta": 91.31}, "sites": [["Ru", "1a", 0, 0, 0], ["Ru", "1b", 0.4808, 0.5, 0.5174], ["Sb", "1a", 0.8241, 0, 0.3741], ["As", "1a", 0.1773, 0, 0.6515], ["As", "1b", 0.3205, 0.5, 0.1421], ["As", "1b", 0.6666, 0.5, 0.8766]], "relaxed_in": "r²SCAN", "starting_structure": "a calculated one from the Open Quantum Materials Database"}, "ground_state": {"method": "r²SCAN", "program": "dft", "energy_above_hull_meV_per_atom": 41, "magnetic_order": "none"}, "notes_on_the_results": {"notes": ["The k-mesh may be coarse for the vibrations. It wasn't refined further, since a small error in their forces would change the static permittivity by under 4%.", "The least direct gap is only 0.72 eV in r²SCAN, whose gaps are usually too narrow, so the electronic permittivity and the figures that grow with it may be too large. In our tests r²SCAN's ε∞ was 7% above measurement in GaAs, but 29% in Cu₂O, whose band edge has d states.", "Of the 13.1 that the ions add to the mean permittivity, 3.43 comes from the vibration at 208 cm⁻¹ (kinetic energy 66% Ru and 31% As), 2.16 from that at 168 cm⁻¹ (83% Ru and 17% As) and 1.90 from that at 236 cm⁻¹ (48% As and 47% Ru). The lowest vibration that adds 0.1 or more is at 138 cm⁻¹ (43% As, 37% Sb and 20% Ru), and adds 1.04. The polar vibrations' mean frequency, weighted by what each adds and taken over inverse squares, is 189 cm⁻¹.", "The lowest optical vibration's kinetic energy is 65% Sb and 30% As, and the highest one's 66% As and 34% Ru.", "The remaining notes are on the crystal's structure and ground state.", "In r²SCAN, a gap as narrow as this crystal's is often half the real one, or less."], "on_the_method": {"known_error": "In our tests against measurements, in r²SCAN, electronic permittivities over 5, in transition metals' compounds, were typically 16% too high (12 crystals), and static ones from 20 to 40 were 16% off (20, mostly measured at room temperature)."}}, "run_times": {"this_property": ["r²SCAN DFPT Γ-point phonons, permittivity and Born charges with their ground state (6 atoms, 336 k-points, further k-points of its own for the field's response): 33 s on 16 vCPUs (AMD EPYC)."]}}